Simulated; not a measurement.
{"formula": "Ag2Al3", "space_group": "P1", "property": "plasma frequency and Fermi velocity", "method": {"name": "r²SCAN", "program": "The DFT code and BoltzTraP2 26.3.1", "known_error": "In our tests on 28 metals, its plasma frequencies missed the measured ones by 13% in the median and were mostly too high, most of all in the magnets Fe and FeSn, at 1.7 and 2.6 times the measured."}, "notes": ["BoltzTraP2 interpolated the bands from 16304 irreducible k-points. The sums over the Fermi surface are at 300 K, without spin–orbit coupling. The plasma frequency is Drude's, unscreened. All electrons are taken to have one mean free path λ, which isn't calculated. Correlations that make electrons heavier are left out."], "structure": {"cell": {"a": 4.903, "b": 4.926, "c": 7.57, "alpha": 84.26, "beta": 71.27, "gamma": 71.39}, "sites": [["Ag", "1a", 0, 0, 0], ["Ag", "1a", 0.1021, 0.4996, 0.7969], ["Ag", "1a", 0.3936, 0.0003, 0.2133], ["Ag", "1a", 0.8907, 0.5001, 0.2187], ["Al", "1a", 0.1964, -0.0001, 0.6076], ["Al", "1a", 0.2976, 0.5, 0.4051], ["Al", "1a", 0.4963, 0.5001, 0.0078], ["Al", "1a", 0.5977, -0.0003, 0.8058], ["Al", "1a", 0.6949, 0.5, 0.6105], ["Al", "1a", 0.7964, 1.0003, 0.4076]], "relaxed_in": "r²SCAN", "starting_structure": "a calculated one from the Alexandria database"}, "values": {"plasma_frequency_eV": 7.08, "rms_fermi_velocity_1e5_m_per_s": 9.81, "resistivity_times_mean_free_path_1e-16_ohm_m2": 10.2, "lowest_plasma_frequency_eV": 6.7, "highest_plasma_frequency_eV": 7.32, "resistivity_times_mean_free_path_along_best_axis_1e-16_ohm_m2": 9.56, "resistivity_times_mean_free_path_along_worst_axis_1e-16_ohm_m2": 11.5}, "ground_state": {"method": "r²SCAN", "program": "dft", "energy_above_hull_meV_per_atom": 48, "magnetic_order": "none"}, "notes_on_the_results": {"notes": ["The plasma frequency is 7.32 eV at 6° from the normal to the ab plane, 7.21 at 6° from [110] and 6.70 at 2° from [1−10], with a root mean square of 7.08. On their own k-mesh, these sums have 0.33 states per eV and atom at the Fermi level.", "The resistivity times λ is 9.56 × 10⁻¹⁶ Ω m² at 2° from the normal to the ab plane, 9.71 at 6° from [110] and 11.5 at 6° from [1−10], with a harmonic mean of 10.2.", "The remaining notes are on the crystal's structure and ground state.", "The crystal's structure is within 0.1 Å of space group C2.", "Another structure of this formula, one from Alexandria in space group Immm, lies 25 meV per atom below the crystal."]}, "run_times": {"this_property": ["r²SCAN single point with band energies, 26 runs (10 atoms, 320 k-points): from 10 s (bands at 320 k-points) to 60 s (bands at 1,254 k-points) on 16 vCPUs, summing to 13 min.", "BoltzTraP2, band interpolation and Boltzmann transport, 3 runs (10 atoms): from 7 s (5 bands, 266 irreducible k-points) to 18 s (6 bands, 1,938 irreducible k-points) on 4 vCPUs (AMD EPYC), summing to 34 s.", "BoltzTraP2, band interpolation and Boltzmann transport, 2 runs (10 atoms, 6 bands): 64 s (5,833 irreducible k-points) and 9.6 min (16,304 irreducible k-points) on 32 vCPUs (AMD EPYC).", "Together these used 9.2 vCPU-hours."]}}